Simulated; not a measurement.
{"formula": "NiGeF6", "space_group": "R-3", "property": "refractive index and optical absorption", "method": {"name": "r²SCAN+U by independent particles, moved to HSE06's gap, without excitons, local fields, phonons or spin–orbit coupling", "program": "dft", "known_error": "We have no test on magnets, and in our tests on 54 other crystals with direct gaps over 1.2 eV, it missed the refractive index measured below the gap by 3% on average."}, "notes": ["In a magnet one shift for all transitions is crude, and those within an ion's own shell, which colour many such crystals, are missing.", "The onsets share the error of HSE06's gap. In our tests on 44 magnetic insulators of 3d metals, HSE06 missed the measured gap, mostly an edge of absorption, by 0.7 eV on average, and was usually too wide.", "The remaining notes are on the crystal's structure and ground state.", "In our tests on five chlorides and bromides, the gap in r²SCAN with a U was up to 1.5 eV too narrow. We have tested no fluoride, whose gap may be several eV too narrow.", "r²SCAN+U can choose the wrong magnetic order, or give one to a crystal that really has none."], "structure": {"cell": {"a": 4.914, "c": 13.203}, "sites": [["Ni", "3a", 0, 0, 0], ["Ge", "3b", 0, 0, 0.5], ["F", "18f", 0.0212, 0.382, 0.2454]], "relaxed_in": "r²SCAN+U (U = 2.4 eV on Ni)", "starting_structure": "a calculated one, made by putting other elements into a structure from the Materials Project or the Crystallography Open Database and relaxing it with the learned potential PET-OMat"}, "values": {"refractive_index_at_long_wavelengths": 1.49, "electronic_permittivity": 2.22, "refractive_index_at_589_nm": 1.5, "birefringence_at_long_wavelengths": 0.002, "birefringence_at_589_nm": 0.002, "abbe_number": 82, "onset_of_direct_absorption_at_1_per_μm_eV": 6.56, "onset_above_band_gap_eV": 0.18, "onset_of_direct_absorption_at_10_per_μm_eV": 7.95, "direct_absorption_at_589_nm_per_μm": 0, "efficiency_of_an_ideal_solar_cell_0.5_μm_thick_by_direct_absorption_percent": 0.0}, "ground_state": {"method": "r²SCAN+U", "program": "dft", "energy_above_hull_meV_per_atom": 0, "magnetic_order": "antiferromagnetic"}, "notes_on_the_results": {"notes": ["Every transition is moved up by 1.09 eV, which makes the least direct gap 6.38 eV, as in HSE06. That is also its band gap, to within 0.02 eV.", "The transition across r²SCAN+U's least direct gap is forbidden or nearly so: its Kane energy 2|p|²/m is under 0.01 eV. No transition at that point up to 3.0 eV higher has a mean Kane energy of 1 eV.", "Some polarisation reaches 1 per μm at 6.53 eV, and at 6.92 eV all of them do, a spread of 0.39 eV. By axis, it is first reached at 6.53 eV across c and 6.86 eV along c. In between, the strongest absorption falls back to 0.68 per μm, at 6.83 eV.", "Up to 13 eV, the mean ε₂, smoothed, has a peak of 1.2 at 9.0 eV."]}, "run_times": {"this_property": ["HSE06 single point (16 atoms, 32 k-points, spin-polarised): 17 s on 16 vCPUs (AMD EPYC).", "r²SCAN+U single point with independent-particle optics, 2 runs (16 atoms, 256 k-points, spin-polarised): 17 s (1 k-point for the optics, 39 empty bands) and 7.5 min (53 empty bands) on 16 vCPUs (AMD EPYC).", "Together these used 2.2 vCPU-hours."]}}